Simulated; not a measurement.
{"formula": "La2AgAu2", "space_group": "P4/mbm", "property": "plasma frequency and Fermi velocity", "method": {"name": "r²SCAN", "program": "The DFT code and BoltzTraP2 26.3.1", "known_error": "In our tests on 28 metals, its plasma frequencies missed the measured ones by 13% in the median and were mostly too high, most of all in the magnets Fe and FeSn, at 1.7 and 2.6 times the measured."}, "notes": ["BoltzTraP2 interpolated the bands from 1341 irreducible k-points. The sums over the Fermi surface are at 300 K, without spin–orbit coupling. The plasma frequency is Drude's, unscreened. All electrons are taken to have one mean free path λ, which isn't calculated. Correlations that make electrons heavier are left out."], "structure": {"cell": {"a": 8.058, "c": 4.02}, "sites": [["La", "4g", 0.1723, 0.6723, 0], ["Ag", "2b", 0, 0, 0.5], ["Au", "4h", 0.3715, 0.8715, 0.5]], "relaxed_in": "r²SCAN", "starting_structure": "a calculated one from the Open Quantum Materials Database"}, "values": {"plasma_frequency_eV": 3.9, "rms_fermi_velocity_1e5_m_per_s": 4.29, "resistivity_times_mean_free_path_1e-16_ohm_m2": 14.8, "lowest_plasma_frequency_eV": 3.71, "highest_plasma_frequency_eV": 3.99, "resistivity_times_mean_free_path_along_best_axis_1e-16_ohm_m2": 14.4, "resistivity_times_mean_free_path_along_worst_axis_1e-16_ohm_m2": 15.8}, "ground_state": {"method": "r²SCAN", "program": "dft", "energy_above_hull_meV_per_atom": 25, "magnetic_order": "none"}, "notes_on_the_results": {"notes": ["The plasma frequency is 3.99 eV in the ab plane and 3.71 along c, with a root mean square of 3.90. On their own k-mesh, these sums have 0.83 states per eV and atom at the Fermi level.", "The resistivity times λ is 14.4 × 10⁻¹⁶ Ω m² in the ab plane and 15.8 along c, with a harmonic mean of 14.8."]}, "run_times": {"this_property": ["r²SCAN single point with band energies (10 atoms, 180 k-points, bands at 42 k-points): 24 s on 4 vCPUs (AMD EPYC).", "r²SCAN single point with band energies, 9 runs (10 atoms, 180 k-points): from 11 s (bands at 90 k-points) to 30 s (bands at 671 k-points) on 16 vCPUs (AMD EPYC), summing to 3.2 min.", "BoltzTraP2, band interpolation and Boltzmann transport, 5 runs (10 atoms, 10 bands): from 4 s (42 irreducible k-points) to 17 s (1,341 irreducible k-points) on 4 vCPUs (Intel Xeon), summing to 44 s.", "Together these used 55 vCPU-minutes."]}}